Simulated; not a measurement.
{"formula": "C12H20N2OSi", "space_group": "P2_1", "property": "orbital make-up of the electronic states", "method": {"name": "r²SCAN+rVV10, with Löwdin's projections of the states", "program": "our DFT code", "known_error": "In our tests on 61 crystals, our DFT code and VASP agreed within 0.05 eV on a centre and 1 point on a share nine times in ten, but another choice of orbitals often changes a share by 10 to 60% of itself, and typically moves a centre by 0.1 eV, or by 0.3 for an early metal's d and 0.7 for a metal's p."}, "notes": ["Our DFT code projects the states on free atoms' orbitals, made orthogonal by Löwdin's method, and our own script averages over energy, so counts and shares are approximate.", "A shell's centre is the mean energy of the middle 80% of its filled states, over all its element's atoms, and its marks are the means around their 10% and 90% points. Its count includes its share of the bonds, so a formally empty shell has one too.", "Energies are from the valence-band top, and states are counted down to −12 eV. A shell may have gaps between its marks, so its centre is a mean and needn't be a level. Weight in a distant band can pull a mark far out, and the centre too.", "The shares of the highest filled and the lowest empty state are means over any states that are degenerate with them. Those within 0.3 eV can differ, since a flatter band nearby can outweigh that state.", "The rest of the states lies in shells that aren't named, such as most elements' outer s, or in no orbital, as between the atoms.", "The remaining notes are on the crystal's structure and ground state.", "In a crystal of molecules, the gap in r²SCAN+rVV10 was typically 35 to 45% narrower than by G₀W₀ in our tests."], "caution": "Some of these results are doubtful; see the notes after them.", "structure": {"cell": {"a": 6.046, "b": 7.828, "c": 12.505, "beta": 99.84}, "sites": [["N", "2a", 0.1388, 0.0005, 0.1067], ["N", "2a", 0.3167, 0.9251, 0.1415], ["H", "2a", 0.0572, 0.7623, 0.5228], ["H", "2a", 0.037, 0.8418, 0.8446], ["H", "2a", 0.1077, 0.9379, 0.4418], ["H", "2a", 0.0517, 0.2875, 0.7772], ["H", "2a", 0.0648, 0.2001, 0.9935], ["H", "2a", 0.0807, 0.0894, 0.7131], ["H", "2a", 0.0702, 0.4623, 0.4607], ["H", "2a", 0.2373, 0.3608, 0.3266], ["H", "2a", 0.2303, 0.1405, 0.2986], ["H", "2a", 0.2276, 0.4993, 0.0395], ["H", "2a", 0.1915, 0.6171, 0.7554], ["H", "2a", 0.2932, 0.5675, 0.1768], ["H", "2a", 0.3098, 0.1749, 0.8039], ["H", "2a", 0.3648, 0.4507, 0.9013], ["H", "2a", 0.3513, 0.9151, 0.8812], ["H", "2a", 0.4157, 0.0589, 0.5456], ["H", "2a", 0.3703, 0.6739, 0.3691], ["H", "2a", 0.3792, 0.855, 0.6851], ["H", "2a", 0.4729, 0.7453, 0.5022], ["H", "2a", 0.4695, 0.1939, -0.0141], ["Si", "2a", 0.2677, 0.3174, 0.6252], ["C", "2a", 0.0205, 0.3745, 0.5203], ["C", "2a", 0.1388, 0.3118, 0.1558], ["C", "2a", 0.1681, 0.208, 0.7408], ["C", "2a", 0.1756, 0.1754, 0.0706], ["C", "2a", 0.2712, 0.265, 0.268], ["C", "2a", 0.2838, 0.457, 0.1228], ["C", "2a", 0.3715, 0.6004, 0.7537], ["C", "2a", 0.4302, 0.1894, 0.0677], ["C", "2a", 0.4783, 0.1866, 0.5694], ["C", "2a", 0.4998, 0.3507, 0.1369], ["C", "2a", 0.4817, 0.5314, 0.867], ["C", "2a", 0.5209, 0.2761, 0.2526], ["O", "2a", 0.4034, 0.4963, 0.6663]], "relaxed_in": "r²SCAN+rVV10", "starting_structure": "a measured one from the Crystallography Open Database"}, "values": {"filled_shells": {"N 2p": {"electrons_per_atom": 3.1, "centre_eV": -3.9, "lower_mark_eV": -8.6, "upper_mark_eV": -0.1}, "H 1s": {"electrons_per_atom": 0.7, "centre_eV": -5.09, "lower_mark_eV": -10.2, "upper_mark_eV": -2.3}, "Si 3p": {"electrons_per_atom": 1.5, "centre_eV": -4.13, "lower_mark_eV": -11.3, "upper_mark_eV": -1.6}, "C 2p": {"electrons_per_atom": 3.0, "centre_eV": -4.33, "lower_mark_eV": -8.4, "upper_mark_eV": -1.8}, "O 2p": {"electrons_per_atom": 4.8, "centre_eV": -3.58, "lower_mark_eV": -8.3, "upper_mark_eV": -0.8}}, "shares_within_0.3_eV_of_the_valence_band_top_percent": {"N 2p": 53, "C 2p": 24, "O 2p": 6, "H 1s": 3, "the rest": 14}, "shares_within_0.3_eV_of_the_conduction_band_bottom_percent": {"N 2p": 85, "C 2p": 7, "H 1s": 3, "the rest": 5}, "shares_of_the_highest_filled_state_percent": {"N 2p": 56, "C 2p": 24, "O 2p": 4, "H 1s": 3, "the rest": 13}, "shares_of_the_lowest_empty_state_percent": {"N 2p": 84, "C 2p": 6, "H 1s": 3, "the rest": 6}}, "ground_state": {"method": "r²SCAN+rVV10", "program": "our DFT code", "energy_above_hull_meV_per_atom": 208, "magnetic_order": "none"}, "notes_on_the_results": {"notes": ["What a shell has below the lowest energy that is counted, as in the 2s bands of N, O and F, is left out, so its count can be short. That limit may run through a band here, so the marks and centres of H 1s and Si 3p may depend on it.", "The remaining notes are on the crystal's structure and ground state.", "Its volume ends 6% smaller than in the measured structure from which it began. The calculation leaves out thermal and zero-point expansion."]}, "run_times": {"this_property": ["Our DFT code, r²SCAN+rVV10 single point with density of states (72 atoms, 60 k-points, 350-point k-mesh for the density of states): 3.4 min on 16 vCPUs (AMD EPYC)."]}}